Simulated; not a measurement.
{"formula": "HoSnGe", "space_group": "Cmcm", "property": "plasma frequency and Fermi velocity", "method": {"name": "r²SCAN", "program": "Our DFT code and BoltzTraP2 26.3.1", "known_error": "In our tests on 28 metals, its plasma frequencies missed the measured ones by 13% in the median and were mostly too high, most of all in the magnets Fe and FeSn, at 1.7 and 2.6 times the measured."}, "notes": ["BoltzTraP2 interpolated the bands from 643 irreducible k-points. The sums over the Fermi surface are at 300 K, without spin–orbit coupling. The plasma frequency is Drude's, unscreened. All electrons are taken to have one mean free path λ, which isn't calculated. Correlations that make electrons heavier are left out.", "The remaining notes are on the crystal's structure and ground state.", "Ho is calculated as trivalent, with its 4f electrons held in the core, so their moment and levels are left out. Its PAW file is pslibrary's, regenerated with an added f projector that was set by agreement with VASP.", "The ground state's values with spin–orbit coupling are our DFT code's without it, plus the changes that VASP finds in r²SCAN, since our DFT code can't add it with our PAW files that hold 4f electrons in the core."], "structure": {"cell": {"a": 4.231, "b": 16.469, "c": 4.017}, "sites": [["Ho", "4c", 0, 0.0954, 0.25], ["Sn", "4c", 0, 0.7441, 0.25], ["Ge", "4c", 0, 0.449, 0.25]], "relaxed_in": "r²SCAN", "starting_structure": "a calculated one from the Materials Project"}, "values": {"plasma_frequency_eV": 5.38, "rms_fermi_velocity_1e5_m_per_s": 8.15, "resistivity_times_mean_free_path_1e-16_ohm_m2": 15.0, "lowest_plasma_frequency_eV": 3.52, "highest_plasma_frequency_eV": 6.69, "resistivity_times_mean_free_path_along_best_axis_1e-16_ohm_m2": 10.2, "resistivity_times_mean_free_path_along_worst_axis_1e-16_ohm_m2": 27.7}, "ground_state": {"method": "r²SCAN", "program": "our DFT code", "energy_above_hull_meV_per_atom": 0, "magnetic_order_without_4f_moments": "none"}, "notes_on_the_results": {"notes": ["The plasma frequency is 6.69 eV along c, 5.44 along a and 3.52 along b, with a root mean square of 5.38. On their own k-mesh, these sums have 0.39 states per eV and atom at the Fermi level.", "The resistivity times λ is 10.2 × 10⁻¹⁶ Ω m² along c, 15.0 along a and 27.7 along b, with a harmonic mean of 15.0."]}, "run_times": {"this_property": ["Our DFT code, r²SCAN single point with band energies (6 atoms, 320 k-points, bands at 102 k-points): 14 s on 4 vCPUs (AMD EPYC).", "Our DFT code, r²SCAN single point with band energies, 4 runs (6 atoms, 320 k-points): from 6 s (bands at 258 k-points) to 18 s (bands at 643 k-points) on 16 vCPUs (AMD EPYC), summing to 44 s.", "BoltzTraP2, band interpolation and Boltzmann transport, 3 runs (6 atoms, 4 bands): from 8 s (102 irreducible k-points) to 10 s (643 irreducible k-points) on 4 vCPUs (AMD EPYC), summing to 28 s.", "Together these used 15 vCPU-minutes."]}}